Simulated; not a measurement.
{"material": "amorphous SiO₂/largely crystalline HfO₂ with an oxide layer of 75% Ce and 25% Sr", "family": "dipole layers between amorphous silica and largely crystalline hafnia", "design": {"dopant": "Sr", "codopant": "Ce", "share": 75}, "added_cations_1e14_per_cm2": {"Ce": 5.44, "Sr": 1.81}, "method": "Learned potentials made this structure. NEP89 quenched the two films, and PET-MAD relaxed them, and then, with every mass set to 25 u, melted the middle of the stack at 5000 K, held it at 3200 K for 4.5 ps, cooled it to 1400 K in 9 ps and then to 100 K, and relaxed it. r²SCAN at 500 eV (PAW, Γ point, dipole correction) then relaxed it for up to 12 steps, towards 0.12 eV/Å. Atoms tagged 0 stayed where the potentials put them, and those tagged 2 moved as one body. The undoped stacks' and crystalline oxides' values were calculated beforehand in the DFT code, with the same PAW files. A threshold shift is the vacuum step of a blank, which is the same stack with a layer of HfO₂, less this stack's.", "check_against_measurements": "This method missed its check: for six elements, differences between mean shifts were 0.32 V off, where 0.25 was allowed and predicting no change gives 0.44. That supports a large change's direction, and not its size. The other quantities are unchecked. No measured shift was compared for Ce. Measured with Sr alone, in other stacks: the most negative of five caps of unknown dose (Kirsch et al., Applied Physics Letters, 2008), whose shifts were 0.25 to 0.6 V in size (Sivasubramani et al., VLSI Symposium 2007).", "limits": "There is no silicon channel, gate metal or fixed charge, and the layer was put at the interface by hand. The potentials have no explicit long-range electrostatics. PET-MAD's energies favour large dipoles more than r²SCAN's do, so it probably exaggerates differences between layers. The slab's free faces can set its gap. The melt's height is fixed by an assumed volume for each oxide, which the added thickness mostly repeats.", "note": "This is one small glass. Its step scatters from glass to glass by 0.6 to 1.2 V, depending on the layer, so only the mean of many is a prediction. A state's shares are as the DFT code divides it among the atoms, and another division would give other shares.", "zero_of_the_shifts": "The blank only adds HfO₂ to HfO₂, which should shift nothing, yet its vacuum step lies 0.26 ± 0.05 V from that of the stack with no layer, for an unknown cause. So the zero of these shifts is unsure by about that much, and those from the blank were mostly more negative than the measured ones.", "threshold_shift_of_all_cells_V": {"mean": -0.599, "standard_error": 0.063, "cells": 122, "mean_from_the_stack_with_no_layer": -0.347}, "r2SCAN": {"vacuum_step_hafnia_less_silica_eV": -0.8, "slab_gap_eV": 1.604, "highest_filled_state_shares": {"O": 0.95, "Si": 0.0, "Hf": 0.04, "Ce": 0.0, "Sr": 0.0}, "lowest_empty_state_shares": {"O": 0.04, "Si": 0.0, "Hf": 0.0, "Ce": 0.95, "Sr": 0.0}, "threshold_shift_V": -0.826, "largest_force_left_eV_per_angstrom": 0.091, "dopants": {"Ce": {"effective_coordination_number": 5.54, "oxygen_bond_angstrom": 2.253, "share_of_its_oxygens_on_Si": 0.65, "share_of_its_oxygens_on_Hf": 0.31}, "Sr": {"effective_coordination_number": 6.19, "oxygen_bond_angstrom": 2.567, "share_of_its_oxygens_on_Si": 0.71, "share_of_its_oxygens_on_Hf": 0.21}}, "Si_O_Si_bridges": 39, "oxygens_on_one_Si": 18, "O_O_bonds": 0}, "structure_from_the_learned_potentials": {"cell_angstrom": [10.5, 10.5, 29.0], "elements": "O Si O O O O O O O O O O O Si Si Si O O Si Si O O O O Si Si O Si Si O Si O Si O O O O Si O Si Si O O O Si O O O O O Si O O O O O O O Si O Si O Si O O Si Si Si Si O O O O Hf O O O Hf O O O Hf O O Hf O O Hf Hf O O Hf O O O O Hf O O O O Hf Hf O Hf O Hf Hf O Hf O O O Hf O O Hf O O Hf O O O Hf Hf O Hf O O O O Hf Hf O O Hf O O O O O Hf O O Ce Ce O O O O O O Ce Ce Sr Sr Ce O Ce O O O O O O O", "tags": "1001100011101111001100100000111001101100011111010110100111100001110011001211212221112211222111111221212222212112122211212211211122122112211122211111111111111111111111", "positions_angstrom": [[2.157, 4.72, 18.002], [8.002, 7.991, 6.111], [7.133, 3.147, 7.482], [7.952, 6.591, 9.616], [1.17, 5.124, 10.875], [8.863, 3.274, 5.574], [6.727, 7.056, 5.724], [1.797, 2.548, 8.561], [1.459, 8.726, 10.347], [2.58, 8.521, 12.86], [6.2, 1.854, 14.591], [3.029, 1.208, 6.647], [7.369, 8.845, 16.221], [7.999, 8.471, 14.79], [9.883, 1.312, 11.968], [2.741, 8.391, 11.256], [7.755, 9.486, 5.449], [6.931, 1.698, 5.225], [4.925, 5.133, 11.717], [5.097, 1.209, 13.584], [6.109, 5.636, 7.857], [7.339, 0.576, 7.585], [10.447, 2.216, 10.68], [2.779, 5.827, 8.463], [5.842, 5.8, 6.27], [6.678, 1.872, 8.352], [9.803, 2.257, 8.03], [6.895, 0.259, 6.027], [5.028, 9.284, 9.576], [4.838, 10.176, 14.014], [0.72, 5.275, 12.51], [10.271, 7.116, 8.242], [10.006, 3.238, 6.711], [10.416, 1.869, 13.367], [5.577, 4.175, 12.821], [5.298, 10.439, 6.029], [6.07, 5.378, 10.531], [6.835, 0.952, 11.023], [10.113, 4.796, 7.157], [2.876, 5.554, 6.863], [8.895, 7.682, 8.9], [7.036, 2.105, 9.886], [5.667, 1.244, 12.059], [0.047, 10.309, 11.759], [0.178, 9.638, 10.284], [8.276, 0.983, 11.792], [8.03, 8.326, 7.696], [3.686, 4.548, 10.82], [1.516, 6.285, 6.278], [6.325, 10.161, 10.101], [2.203, 9.752, 16.263], [4.183, 9.732, 8.194], [3.074, 6.946, 10.687], [0.881, 2.665, 6.062], [4.234, 6.1, 6.139], [9.33, 8.776, 10.0], [4.892, 6.605, 12.434], [4.0, 9.332, 10.82], [2.584, 5.542, 10.121], [3.01, 3.944, 6.669], [10.464, 6.344, 6.818], [6.355, 4.455, 5.455], [4.367, 0.51, 7.232], [1.873, 4.636, 13.505], [0.445, 0.239, 9.129], [6.345, 6.353, 9.283], [2.219, 2.569, 6.981], [7.271, 3.165, 5.869], [0.4, 1.861, 9.156], [5.575, 7.772, 9.316], [9.401, 7.14, 5.812], [5.075, 1.674, 8.135], [2.604, 10.064, 17.818], [9.19, 10.191, 23.347], [2.207, 7.403, 18.159], [0.549, 10.068, 19.65], [5.69, 8.727, 21.954], [9.178, 5.958, 19.623], [2.19, 0.95, 21.767], [2.191, 3.475, 21.955], [7.441, 0.984, 23.723], [7.366, 8.656, 18.323], [0.429, 4.801, 19.813], [2.176, 2.183, 18.151], [7.439, 7.609, 22.244], [3.938, 6.235, 23.715], [5.716, 4.597, 17.942], [4.018, 8.618, 18.524], [2.19, 10.192, 23.348], [3.941, 9.043, 23.775], [9.188, 0.944, 21.764], [5.692, 0.731, 19.638], [7.423, 10.084, 19.855], [0.784, 6.451, 15.43], [9.068, 9.636, 14.33], [7.452, 4.819, 19.811], [7.424, 3.383, 18.32], [3.94, 0.985, 23.718], [2.19, 8.725, 21.956], [7.44, 7.348, 20.054], [5.691, 6.201, 21.762], [3.968, 3.376, 18.275], [3.94, 2.36, 22.248], [9.19, 3.47, 21.959], [5.69, 4.944, 23.344], [7.437, 3.794, 23.774], [3.939, 7.611, 22.245], [0.435, 3.369, 18.306], [7.439, 9.043, 23.77], [2.163, 5.985, 19.657], [3.904, 10.052, 19.96], [0.441, 3.792, 23.774], [7.462, 2.1, 20.059], [5.691, 10.193, 23.347], [9.192, 8.722, 21.956], [0.437, 6.233, 23.724], [9.19, 0.715, 19.625], [3.931, 7.337, 20.128], [9.194, 6.194, 21.763], [2.23, 0.797, 19.626], [2.184, 6.199, 21.765], [3.941, 3.794, 23.773], [0.44, 2.084, 20.077], [0.251, 8.558, 18.323], [0.44, 7.605, 22.249], [7.369, 5.295, 14.645], [5.703, 5.934, 19.599], [9.109, 9.852, 18.06], [0.441, 9.041, 23.775], [7.44, 6.236, 23.715], [5.625, 7.337, 18.157], [2.19, 4.943, 23.347], [7.439, 2.357, 22.249], [0.407, 7.334, 20.074], [5.692, 2.102, 18.128], [0.44, 2.357, 22.248], [5.69, 3.477, 21.953], [2.014, 0.507, 15.296], [5.635, 9.838, 18.115], [3.943, 2.108, 20.061], [5.693, 0.951, 21.766], [9.19, 4.942, 23.347], [0.438, 0.982, 23.719], [9.213, 2.061, 18.103], [5.721, 4.008, 15.055], [0.446, 8.356, 14.096], [0.694, 9.089, 16.379], [0.481, 3.537, 16.113], [9.04, 7.205, 14.718], [9.216, 4.652, 17.946], [3.162, 8.521, 15.78], [3.934, 4.827, 19.761], [1.835, 2.531, 14.494], [9.264, 4.963, 15.498], [8.29, 0.967, 15.797], [7.835, 6.157, 12.427], [4.672, 8.101, 13.981], [0.444, 6.916, 12.596], [2.595, 5.766, 16.011], [4.463, 6.092, 15.158], [7.676, 3.355, 16.261], [9.154, 7.317, 18.096], [9.78, 4.734, 13.061], [3.692, 3.635, 16.154], [3.731, 2.104, 13.661], [6.884, 8.155, 13.665]]}, "structure_after_r2SCAN": {"cell_angstrom": [10.5, 10.5, 29.0], "elements": "O Si O O O O O O O O O O O Si Si Si O O Si Si O O O O Si Si O Si Si O Si O Si O O O O Si O Si Si O O O Si O O O O O Si O O O O O O O Si O Si O Si O O Si Si Si Si O O O O Hf O O O Hf O O O Hf O O Hf O O Hf Hf O O Hf O O O O Hf O O O O Hf Hf O Hf O Hf Hf O Hf O O O Hf O O Hf O O Hf O O O Hf Hf O Hf O O O O Hf Hf O O Hf O O O O O Hf O O Ce Ce O O O O O O Ce Ce Sr Sr Ce O Ce O O O O O O O", "tags": "1001100011101111001100100000111001101100011111010110100111100001110011001211212221112211222111111221212222212112122211212211211122122112211122211111111111111111111111", "positions_angstrom": [[2.068, 4.766, 17.613], [8.002, 7.991, 6.111], [7.133, 3.147, 7.482], [7.937, 6.603, 9.608], [1.09, 4.97, 10.664], [8.863, 3.274, 5.574], [6.727, 7.056, 5.724], [1.797, 2.548, 8.561], [1.532, 8.781, 10.291], [2.545, 8.445, 12.842], [6.058, 1.883, 14.419], [3.029, 1.208, 6.647], [7.096, 8.766, 15.677], [7.899, 8.594, 14.303], [9.824, 1.27, 11.923], [2.748, 8.325, 11.239], [7.755, 9.486, 5.449], [6.931, 1.698, 5.225], [4.891, 5.091, 11.613], [4.994, 1.237, 13.386], [6.109, 5.636, 7.857], [7.339, 0.576, 7.585], [10.42, 2.185, 10.667], [2.779, 5.827, 8.463], [5.842, 5.8, 6.27], [6.678, 1.872, 8.352], [9.803, 2.257, 8.03], [6.895, 0.259, 6.027], [5.026, 9.253, 9.553], [4.713, 10.2, 13.778], [0.61, 5.267, 12.257], [10.271, 7.116, 8.242], [10.006, 3.238, 6.711], [10.229, 1.852, 13.347], [5.559, 4.095, 12.662], [5.298, 10.439, 6.029], [6.04, 5.324, 10.436], [6.827, 0.901, 10.943], [10.113, 4.796, 7.157], [2.876, 5.554, 6.863], [8.895, 7.682, 8.9], [7.082, 2.093, 9.866], [5.615, 1.248, 11.888], [0.079, 10.302, 11.708], [0.219, 9.639, 10.218], [8.25, 0.874, 11.724], [8.03, 8.326, 7.696], [3.658, 4.481, 10.726], [1.516, 6.285, 6.278], [6.334, 10.122, 10.019], [2.172, 9.801, 15.895], [4.183, 9.732, 8.194], [2.938, 6.842, 10.732], [0.881, 2.665, 6.062], [4.234, 6.1, 6.139], [9.36, 8.782, 9.981], [4.879, 6.553, 12.328], [4.041, 9.222, 10.831], [2.536, 5.46, 10.062], [3.01, 3.944, 6.669], [10.464, 6.344, 6.818], [6.355, 4.455, 5.455], [4.367, 0.51, 7.232], [1.792, 4.721, 13.27], [0.456, 0.244, 9.074], [6.334, 6.353, 9.256], [2.219, 2.569, 6.981], [7.271, 3.165, 5.869], [0.4, 1.865, 9.143], [5.55, 7.747, 9.268], [9.401, 7.14, 5.812], [5.075, 1.674, 8.135], [2.199, 10.066, 17.51], [9.076, 10.316, 22.855], [2.065, 7.414, 17.654], [0.351, 10.176, 19.262], [5.576, 8.853, 21.462], [9.072, 6.109, 19.145], [2.076, 1.076, 21.275], [2.077, 3.601, 21.464], [7.327, 1.11, 23.231], [7.274, 8.752, 17.804], [0.314, 4.936, 19.378], [2.06, 2.242, 17.685], [7.326, 7.734, 21.752], [3.825, 6.36, 23.223], [5.595, 4.678, 17.457], [3.925, 8.712, 17.969], [2.077, 10.318, 22.857], [3.828, 9.168, 23.283], [9.074, 1.07, 21.272], [5.576, 0.811, 19.145], [7.334, 10.185, 19.327], [0.592, 6.5, 15.013], [8.991, 9.761, 14.023], [7.337, 4.946, 19.342], [7.325, 3.48, 17.919], [3.827, 1.11, 23.227], [2.077, 8.851, 21.464], [7.344, 7.476, 19.542], [5.577, 6.327, 21.27], [3.843, 3.451, 17.885], [3.826, 2.485, 21.756], [9.076, 3.596, 21.467], [5.577, 5.07, 22.852], [7.323, 3.92, 23.282], [3.825, 7.737, 21.754], [0.334, 3.477, 17.913], [7.325, 9.168, 23.279], [2.065, 6.097, 19.199], [3.797, 10.176, 19.412], [0.328, 3.917, 23.282], [7.352, 2.204, 19.586], [5.577, 10.319, 22.855], [9.078, 8.847, 21.464], [0.324, 6.358, 23.232], [9.071, 0.804, 19.137], [3.818, 7.451, 19.611], [9.08, 6.32, 21.271], [2.086, 0.879, 19.182], [2.071, 6.325, 21.273], [3.827, 3.92, 23.282], [0.326, 2.203, 19.605], [0.192, 8.7, 17.862], [0.326, 7.731, 21.757], [7.202, 5.529, 14.435], [5.59, 6.054, 19.118], [9.031, 9.969, 17.482], [0.327, 9.167, 23.283], [7.326, 6.361, 23.223], [5.537, 7.428, 17.662], [2.076, 5.069, 22.855], [7.325, 2.483, 21.757], [0.296, 7.477, 19.577], [5.583, 2.21, 17.666], [0.327, 2.482, 21.756], [5.576, 3.602, 21.461], [2.027, 0.547, 14.938], [5.541, 9.936, 17.613], [3.816, 2.211, 19.589], [5.579, 1.076, 21.275], [9.077, 5.068, 22.856], [0.324, 1.108, 23.227], [9.112, 2.18, 17.641], [5.649, 4.095, 14.867], [0.304, 8.419, 13.656], [0.731, 9.015, 15.814], [0.421, 3.684, 15.751], [8.918, 7.317, 14.205], [9.119, 4.764, 17.527], [3.413, 8.752, 15.78], [3.849, 4.931, 19.319], [1.809, 2.598, 14.268], [9.152, 5.132, 15.181], [8.366, 1.207, 15.31], [7.768, 6.163, 12.173], [4.811, 8.116, 13.892], [0.322, 6.893, 12.193], [2.396, 5.772, 15.619], [4.325, 6.179, 14.986], [7.619, 3.492, 15.851], [9.087, 7.434, 17.577], [9.686, 4.719, 12.832], [3.511, 3.67, 15.736], [3.62, 2.116, 13.325], [6.87, 8.362, 13.077]]}, "run_times": ["melt and quench of 2 cells with the learned potential PET-MAD, 64 runs (166 atoms): 2,033 to 5,588 s each on 4 vCPUs (AMD EPYC, Intel Xeon).", "r²SCAN relaxation, 128 runs (166 atoms): 487 to 14,001 s each on 16 vCPUs (AMD EPYC, Intel Xeon).", "HSE06 single point, 4 runs (166 atoms): 531 to 1,068 s each on 16 vCPUs (AMD EPYC, Intel Xeon)."]}